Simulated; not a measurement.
{"formula": "Sc2Ni2Cu", "space_group": "C2/c", "property": "optical response and colour of a metal", "method": {"name": "r²SCAN", "program": "dft", "known_error": "In our tests on 21 metals, its reflectance near 633 nm missed the measured one by 4 percentage points in the median, but by 19 to 28 in copper, TiN and AuAl₂, and in an earlier test by 38 in VN."}, "notes": ["The spectrum is that of independent particles, without local fields or spin–orbit coupling. The free electrons' damping isn't calculated, but taken as 0.1 eV. The transitions between bands are smeared by 0.1 eV, and their lifetimes, which would smooth peaks and dips, are left out.", "A reflectance is a flat surface's at normal incidence, and the colour is that of its mirror reflection in daylight. They and ε are means over polarisations. The film is free-standing and has that mean ε, and the sunlight is AM1.5G. The sphere is far smaller than the wavelength, and a value for a range is a mean over photon energy.", "r²SCAN puts the filled d bands of Cu too high, so any transitions from them begin too low, in a true metal by some tenths of an eV.", "The lowest plasmon is taken as the first energy at which ε₁ rises through zero with an ε₂ under 2, or under 5 if that zero is sharp. The strongest peak of energy loss can lie far higher. Over 8 eV ε₁ often grazes zero, so the plasmon can be many eV wide, and another zero could have counted. Its energy hasn't been tested against measurement."], "structure": {"cell": {"a": 8.811, "b": 4.938, "c": 7.267, "beta": 106.29}, "sites": [["Sc", "8f", 0.149, 0.1462, 0.1489], ["Ni", "8f", 0.1336, 0.363, 0.5007], ["Cu", "4e", 0, 0.6785, 0.25]], "relaxed_in": "r²SCAN", "starting_structure": "a calculated one from the Alexandria database"}, "values": {"unscreened_plasma_energy_of_free_electrons_eV": 3.09, "least_unscreened_plasma_energy_over_polarisations_eV": 2.18, "polarisation_of_plasmon_and_onset": "in the direction in which the crystal conducts best", "lowest_plasmon_eV": 13.16, "interband_onset_eV": null, "reflectance_percent": {"450 nm": 55, "550 nm": 54, "633 nm": 56, "650 nm": 56}, "permittivity_at_633_nm": {"ε1": -2.2, "ε2": 20}, "interband_ε2": {"0.5 eV": 87, "0.75 eV": 47, "1 eV": 37, "1.25 eV": 29, "1.5 eV": 26, "2 eV": 20, "3 eV": 13, "5 eV": 7.7}, "plasmonic_quality_−ε1/ε2_at_633_nm": 0.11, "colour_CIELAB": {"L*": 79, "a*": 0, "b*": 0, "C*": 1}, "sunlight_absorbed_by_an_opaque_piece_percent": 40, "daylight_through_a_10_nm_film_percent": 23, "width_of_hyperbolic_range_eV": 0.0, "absorption_of_a_small_sphere_in_water_um2_per_um3": {"400 to 700 nm": 16, "700 to 1350 nm": 5.2}, "mean_interband_ε2_from_800_to_2500_nm": 41}, "ground_state": {"method": "r²SCAN", "program": "dft", "energy_above_hull_meV_per_atom": 13, "magnetic_order": "none"}, "notes_on_the_results": {"notes": ["The free electrons' plasma energy is 3.09 eV (4.0 nearly perpendicular to the ab plane, 2.8 along b and 2.2 at 6° from a). The plasmon is given for light polarised in the direction in which the crystal conducts best. With the transitions between bands, the lowest plasmon lies at 13.16 eV, where that polarisation's ε₁ rises through zero and ε₂, with the free electrons' part, is 0.95.", "For light polarised in the direction in which the crystal conducts best, the ε₂ of the transitions between bands is already over 1 at 0.3 eV, the lowest energy that is looked at, so no onset is given. A clear window, in which it stays under 1 just above the plasmon, is looked for only where the plasmon lies under 5 eV.", "At 633 nm, depending on the polarisation, the reflectance runs from 53 to 59%, a contrast of 6 points.", "The absorption of a small sphere of it in water has no strong, clear peak between 0.5 and 5 eV, but rises to 70 μm² per μm³ by 5 eV. The sphere's plasmon needs ε₁ near −3.5 and a small ε₂.", "From 1.14 eV to 1.58 eV, ε₁ is negative for one polarisation and positive for another, and that is the widest of several such stretches. But to count as hyperbolic it has to be larger in size than ε₂ in both, and no such range is 0.05 eV wide. Within that stretch it comes nearest at 1.32 eV, where ε is −10 + 26i nearly perpendicular to the ab plane and 4.2 + 32i at 5° from a.", "The remaining notes are on the crystal's structure and ground state.", "Another structure of this formula, one from Alexandria in space group Immm, lies 13 meV per atom below the crystal."]}, "run_times": {"this_property": ["r²SCAN single point with independent-particle optics (10 atoms, 405 k-points, 165 bands, k·p interpolation between the k-points): 65 s on 16 vCPUs (AMD EPYC)."]}}